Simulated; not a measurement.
{"formula": "Ba2MnWO6", "space_group": "Fm-3m", "property": "effective masses", "method": {"name": "r²SCAN+U without spin–orbit coupling or phonons, as the bare bands' conductivity masses, averaged over each edge's carriers at 300 K", "program": "The DFT code and BoltzTraP2 26.3.1"}, "notes": ["The distance to the next band is the least at one k-point, among the states within 0.1 eV of the edge.", "The masses are averaged over magnetic domains.", "Spin–orbit coupling on its heavy atoms can change the masses markedly.", "The moments are held in their order, which a real crystal may have lost at 300 K. Another order, even of nearly the same energy, can halve or double a heavy mass.", "These masses can depend strongly on the U, and with the same U two codes differed by a quarter in one of our tests. Real carriers in such a crystal may hop as small polarons, which are left out.", "The remaining notes are on the crystal's structure and ground state.", "In our tests on oxides of divalent Mn or Ni, the gap in r²SCAN with a U was mostly too narrow, by up to 1.8 eV.", "r²SCAN+U can choose the wrong magnetic order, or give one to a crystal that really has none."], "caution": "Some of these results are doubtful; see the notes after them.", "structure": {"cell": {"a": 8.222}, "sites": [["Ba", "8c", 0.25, 0.25, 0.25], ["Mn", "4a", 0, 0, 0], ["W", "4b", 0.5, 0.5, 0.5], ["O", "24e", 0.2656, 0, 0]], "relaxed_in": "r²SCAN+U (U = 1.7 eV on Mn and 3 eV on W)", "starting_structure": "a calculated one from the Materials Project"}, "values": {"electron_mass_mₑ": 1.6, "electron_density_of_states_mass_mₑ": 3.7, "effective_density_of_conduction_states_at_300_K_per_cm3": 1.8e+20, "distance_to_the_next_conduction_band_of_its_spin_eV": 0.29, "hole_mass_mₑ": 10, "hole_density_of_states_mass_mₑ": 17, "effective_density_of_valence_states_at_300_K_per_cm3": 1.7e+21, "distance_to_the_next_valence_band_of_its_spin_eV": 0.0}, "ground_state": {"method": "r²SCAN+U", "program": "dft", "energy_above_hull_meV_per_atom": 0, "magnetic_order": "antiferromagnetic"}, "notes_on_the_results": {"notes": ["The magnetic cell is twice as large as the crystal's primitive cell. That folds the bands, so the next band can be the same one, brought from another wavevector."], "on_the_method": {"known_error": "We have no test on magnets or on bands as narrow as its holes', whose masses depend strongly on the functional and the U, and whose real carriers often hop as small polarons."}}, "run_times": {"this_property": ["r²SCAN+U single point with band energies, 6 runs (20 atoms, 256 k-points, spin-polarised): from 21 s (bands at 7 k-points) to 1.7 min (bands at 257 k-points) on 16 vCPUs (AMD EPYC), summing to 6.5 min.", "BoltzTraP2, band interpolation and Boltzmann transport (20 atoms, 12 bands, 431 irreducible k-points): 21 s on 4 vCPUs (Intel Xeon).", "Together these used 1.8 vCPU-hours."]}}